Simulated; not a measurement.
{"formula": "Ag2HgS2", "space_group": "P2_1/c", "property": "electric field gradients and quadrupole couplings", "method": {"name": "r²SCAN", "program": "dft", "known_error": "These runs use's own PAW data, which differ from the ground state's."}, "notes": ["The gradients are for atoms at rest. Vzz is the tensor's principal value of largest size. A coupling is the size of eQVzz/h, for the isotope's tabulated quadrupole moment Q (Stone, IAEA, INDC(NDS)-0833, 2021).", "Spin–orbit coupling is left out, which can move the gradients at and beside Hg. In our tests it moved some heavy elements' by next to nothing, and Bi's in Bi₂Se₃ by over half.", "We haven't compared a gradient at Hg with measurement, so the known error doesn't cover it.", "The remaining notes are on the crystal's structure and ground state.", "A real form can lie above another if it is made at high pressure or temperature. DFT can also misrank two forms, as r²SCAN puts rutile above anatase, and hcp Co above bcc.", "r²SCAN puts Cu's and Ag's filled d levels too high, so such a compound's gap is typically 0.6 to 1.1 eV too narrow, and can close."], "caution": "Some of these results are doubtful; see the notes after them.", "values": {"sites": {"Ag": {"Vzz_1e21_V_per_m2": 12.9, "asymmetry": 0.86}, "Hg": {"Vzz_1e21_V_per_m2": -58.9, "asymmetry": 0.05, "Vzz_axis": "towards a neighbouring S", "isotope": "201Hg", "quadrupole_coupling_size_MHz": 551, "highest_NQR_line_MHz": 276}, "S": {"Vzz_1e21_V_per_m2": 9.46, "asymmetry": 0.27, "isotope": "33S", "quadrupole_coupling_size_MHz": 15.9, "highest_NQR_line_MHz": 8.03}}}, "structure": {"cell": {"a": 4.128, "b": 7.926, "c": 6.727, "beta": 109.4}, "sites": [["Ag", "4e", 0.381, 0.1489, 0.5959], ["Hg", "2a", 0, 0, 0], ["S", "4e", 0.1904, 0.6265, 0.2354]], "relaxed_in": "r²SCAN", "starting_structure": "a measured one from the Crystallography Open Database"}, "ground_state": {"method": "r²SCAN", "program": "dft", "energy_above_hull_meV_per_atom": 12, "magnetic_order": "none"}, "notes_on_the_results": {"notes": ["Among the atoms of Hg, Vzz lies along 2 different directions.", "Where the asymmetry is near 1, Vzz's sign and axis say little.", "The remaining notes are on the crystal's structure and ground state.", "The crystal lies 12 meV per atom above another structure of this formula, one from Alexandria in space group C2/m."]}, "run_times": {"this_property": ["r²SCAN single point with electric field gradients (10 atoms, 216 k-points): 24 s on 4 vCPUs (Intel Xeon)."]}}